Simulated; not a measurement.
{"formula": "C14H18Cl3NO2S", "space_group": "P2_1", "property": "electric field gradients and quadrupole couplings", "method": {"name": "r²SCAN+rVV10", "program": "dft", "known_error": "In our tests on 74 crystals, 83 quadrupole couplings of various elements lay typically 10% from the measured ones, and within 25% four times in five, though small ones can be far off."}, "notes": ["The gradients are for atoms at rest. Vzz is the tensor's principal value of largest size. A coupling is the size of eQVzz/h, for the isotope's tabulated quadrupole moment Q (Stone, IAEA, INDC(NDS)-0833, 2021). A site's number counts its element's sites in the structure's order.", "Our tests had no ²H, and no ¹⁴N in a molecule. Where water or a CH₃, NH₃ or NH₄ group turns, a measured coupling is an average, and can be far smaller.", "The remaining notes are on the crystal's structure and ground state.", "In a crystal of molecules, the gap in r²SCAN+rVV10 was typically 35 to 45% narrower than by G₀W₀ in our tests."], "caution": "Some of these results are doubtful; see the notes after them.", "structure": {"cell": {"a": 10.569, "b": 5.953, "c": 13.481, "beta": 105.88}, "sites": [["C", "2a", 0.0755, 0, 0.1938], ["C", "2a", 0.1216, 0.5061, 0.4408], ["C", "2a", 0.1257, 0.5972, 0.5366], ["C", "2a", 0.1636, 0.4296, 0.0726], ["C", "2a", 0.1741, 0.6242, 0.3725], ["C", "2a", 0.1842, 0.8056, 0.5644], ["C", "2a", 0.2241, 0.3442, 0.7839], ["C", "2a", 0.232, 0.0657, 0.9245], ["C", "2a", 0.2312, 0.8347, 0.3996], ["C", "2a", 0.2364, 0.9247, 0.4961], ["C", "2a", 0.254, 0.3089, 0.9001], ["C", "2a", 0.2779, 0.9701, 0.3217], ["C", "2a", 0.3915, 0.3917, 0.9556], ["C", "2a", 0.4221, 0.9278, 0.3222], ["H", "2a", 0.0763, 0.3444, 0.4176], ["H", "2a", 0.0811, 0.5079, 0.5885], ["H", "2a", 0.0952, 0.5353, 0.0992], ["H", "2a", 0.1253, 0.2853, 0.7445], ["H", "2a", 0.1303, 0.0147, 0.8902], ["H", "2a", 0.1434, 0.2518, 0.0782], ["H", "2a", 0.167, 0.5541, 0.297], ["H", "2a", 0.1862, 0.8783, 0.6387], ["H", "2a", 0.2322, 0.5204, 0.7643], ["H", "2a", 0.2583, 0.0307, 1.0071], ["H", "2a", 0.2638, 0.473, 0.1152], ["H", "2a", 0.2715, 0.1497, 0.3375], ["H", "2a", 0.2794, 0.0894, 0.5171], ["H", "2a", 0.2949, 0.2482, 0.7552], ["H", "2a", 0.2941, 0.9606, 0.8903], ["H", "2a", 0.4023, 0.5709, 0.9427], ["H", "2a", 0.4158, 0.3607, 0.0385], ["H", "2a", 0.463, 0.3031, 0.9248], ["O", "2a", 0.0417, 0.1437, 0.2463], ["O", "2a", 0.203, 0.9183, 0.2198], ["N", "2a", 0.0085, 0.8958, 0.1062], ["S", "2a", 0.1385, 0.5018, 0.9407], ["Cl", "2a", 0.4492, 0.6422, 0.2924], ["Cl", "2a", 0.4603, 0.1045, 0.2258], ["Cl", "2a", 0.4714, 0.4981, 0.5571]], "relaxed_in": "r²SCAN+rVV10", "starting_structure": "a measured one from the Crystallography Open Database"}, "values": {"sites": {"C1": {"Vzz_1e21_V_per_m2": -2.8, "asymmetry": 0.54}, "C2": {"Vzz_1e21_V_per_m2": 3.27, "asymmetry": 0.04}, "C3": {"Vzz_1e21_V_per_m2": 3.16, "asymmetry": 0.1}, "C4": {"Vzz_1e21_V_per_m2": 2.87, "asymmetry": 0.2}, "C5": {"Vzz_1e21_V_per_m2": 3.03, "asymmetry": 0.15}, "C6": {"Vzz_1e21_V_per_m2": 2.9, "asymmetry": 0.17}, "C7": {"Vzz_1e21_V_per_m2": 1.05, "asymmetry": 0.13}, "C8": {"Vzz_1e21_V_per_m2": 0.97, "asymmetry": 0.53}, "C9": {"Vzz_1e21_V_per_m2": 2.04, "asymmetry": 0.96}, "C10": {"Vzz_1e21_V_per_m2": 2.87, "asymmetry": 0.16}, "C11": {"Vzz_1e21_V_per_m2": 2.55, "asymmetry": 0.18}, "C12": {"Vzz_1e21_V_per_m2": 3.3, "asymmetry": 0.72}, "C13": {"Vzz_1e21_V_per_m2": 0.73, "asymmetry": 0.03}, "C14": {"Vzz_1e21_V_per_m2": -3.23, "asymmetry": 0.19}, "H1": {"Vzz_1e21_V_per_m2": 2.85, "asymmetry": 0.04, "isotope": "2H", "quadrupole_coupling_size_MHz": 0.197, "highest_NQR_line_MHz": 0.15}, "H2": {"Vzz_1e21_V_per_m2": 2.86, "asymmetry": 0.05, "isotope": "2H", "quadrupole_coupling_size_MHz": 0.198, "highest_NQR_line_MHz": 0.151}, "H3": {"Vzz_1e21_V_per_m2": 2.65, "asymmetry": 0.05, "isotope": "2H", "quadrupole_coupling_size_MHz": 0.183, "highest_NQR_line_MHz": 0.139}, "H4": {"Vzz_1e21_V_per_m2": 2.76, "asymmetry": 0.04, "isotope": "2H", "quadrupole_coupling_size_MHz": 0.191, "highest_NQR_line_MHz": 0.145}, "H5": {"Vzz_1e21_V_per_m2": 2.77, "asymmetry": 0.03, "isotope": "2H", "quadrupole_coupling_size_MHz": 0.191, "highest_NQR_line_MHz": 0.145}, "H6": {"Vzz_1e21_V_per_m2": 2.81, "asymmetry": 0.04, "isotope": "2H", "quadrupole_coupling_size_MHz": 0.194, "highest_NQR_line_MHz": 0.148}, "H7": {"Vzz_1e21_V_per_m2": 2.88, "asymmetry": 0.04, "isotope": "2H", "quadrupole_coupling_size_MHz": 0.199, "highest_NQR_line_MHz": 0.151}, "H8": {"Vzz_1e21_V_per_m2": 2.89, "asymmetry": 0.06, "isotope": "2H", "quadrupole_coupling_size_MHz": 0.2, "highest_NQR_line_MHz": 0.153}, "H9": {"Vzz_1e21_V_per_m2": 2.8, "asymmetry": 0.05, "isotope": "2H", "quadrupole_coupling_size_MHz": 0.193, "highest_NQR_line_MHz": 0.147}, "H10": {"Vzz_1e21_V_per_m2": 2.76, "asymmetry": 0.04, "isotope": "2H", "quadrupole_coupling_size_MHz": 0.191, "highest_NQR_line_MHz": 0.145}, "H11": {"Vzz_1e21_V_per_m2": 2.82, "asymmetry": 0.05, "isotope": "2H", "quadrupole_coupling_size_MHz": 0.195, "highest_NQR_line_MHz": 0.149}, "H12": {"Vzz_1e21_V_per_m2": 2.56, "asymmetry": 0.04, "isotope": "2H", "quadrupole_coupling_size_MHz": 0.177, "highest_NQR_line_MHz": 0.135}, "H13": {"Vzz_1e21_V_per_m2": 2.84, "asymmetry": 0.07, "isotope": "2H", "quadrupole_coupling_size_MHz": 0.197, "highest_NQR_line_MHz": 0.151}, "H14": {"Vzz_1e21_V_per_m2": 2.77, "asymmetry": 0.03, "isotope": "2H", "quadrupole_coupling_size_MHz": 0.191, "highest_NQR_line_MHz": 0.145}, "H15": {"Vzz_1e21_V_per_m2": 2.79, "asymmetry": 0.04, "isotope": "2H", "quadrupole_coupling_size_MHz": 0.193, "highest_NQR_line_MHz": 0.146}, "H16": {"Vzz_1e21_V_per_m2": 2.8, "asymmetry": 0.03, "isotope": "2H", "quadrupole_coupling_size_MHz": 0.194, "highest_NQR_line_MHz": 0.147}, "H17": {"Vzz_1e21_V_per_m2": 2.81, "asymmetry": 0.03, "isotope": "2H", "quadrupole_coupling_size_MHz": 0.194, "highest_NQR_line_MHz": 0.147}, "H18": {"Vzz_1e21_V_per_m2": 2.78, "asymmetry": 0.03, "isotope": "2H", "quadrupole_coupling_size_MHz": 0.192, "highest_NQR_line_MHz": 0.145}, "O1": {"Vzz_1e21_V_per_m2": -12.6, "asymmetry": 0.49, "isotope": "17O", "quadrupole_coupling_size_MHz": 7.82, "highest_NQR_line_MHz": 2.25}, "O2": {"Vzz_1e21_V_per_m2": 17.3, "asymmetry": 0.69, "isotope": "17O", "quadrupole_coupling_size_MHz": 10.7, "highest_NQR_line_MHz": 2.98}, "N": {"Vzz_1e21_V_per_m2": 8.66, "asymmetry": 0.13, "isotope": "14N", "quadrupole_coupling_size_MHz": 4.28, "highest_NQR_line_MHz": 3.35}, "S": {"Vzz_1e21_V_per_m2": -18.6, "asymmetry": 0.22, "isotope": "33S", "quadrupole_coupling_size_MHz": 31.2, "highest_NQR_line_MHz": 15.7}, "Cl1": {"Vzz_1e21_V_per_m2": 38.3, "asymmetry": 0.03, "Vzz_axis": "towards a neighbouring C", "isotope": "35Cl", "quadrupole_coupling_size_MHz": 75.6, "highest_NQR_line_MHz": 37.8}, "Cl2": {"Vzz_1e21_V_per_m2": 38.0, "asymmetry": 0.03, "Vzz_axis": "towards a neighbouring C", "isotope": "35Cl", "quadrupole_coupling_size_MHz": 75.0, "highest_NQR_line_MHz": 37.5}, "Cl3": {"Vzz_1e21_V_per_m2": 40.0, "asymmetry": 0.02, "Vzz_axis": "towards a neighbouring C", "isotope": "35Cl", "quadrupole_coupling_size_MHz": 79.0, "highest_NQR_line_MHz": 39.5}}}, "ground_state": {"method": "r²SCAN+rVV10", "program": "dft", "energy_above_hull_meV_per_atom": 235, "magnetic_order": "none"}, "notes_on_the_results": {"notes": ["By Löwdin's projections, Cl1's p orbital along the axis of Vzz holds 1.24 electrons, and the two across it 1.94 each on average; Cl2's p orbital along the axis of Vzz holds 1.26 electrons, and the two across it 1.95 each on average; Cl3's p orbital along the axis of Vzz holds 1.22 electrons, and the two across it 1.93 each on average. These counts move charge from anions to cations, so they compare only between sites with like neighbours, and to about 0.03 electron. In our tests such counts followed large changes of a gradient, but not always those of about 10%.", "Where the asymmetry is near 1, Vzz's sign and axis say little."]}, "run_times": {"this_property": ["r²SCAN+rVV10 single point with electric field gradients (78 atoms, 48 k-points): 55 s on 16 vCPUs (Intel Xeon).", "r²SCAN+rVV10 single point (78 atoms, 48 k-points): 92 s on 16 vCPUs (Intel Xeon).", "Together these used 39 vCPU-minutes."]}}